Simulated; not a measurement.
{"formula": "BiSb3S6", "space_group": "P2_1/m", "property": "phonon spectrum", "method": {"name": "harmonic phonons by finite displacements in r²SCAN+rVV10", "program": "Our DFT code for the forces and phonopy 4.13 for the interpolation, with our own scripts for the force constants and sums", "known_error": "In our tests of r²SCAN, 11 of 136 crystals with a measured structure had an imaginary mode, and in 7 crystals whose lowest mode was at 20i to 73i cm⁻¹, VASP's lay within 9 cm⁻¹ of it."}, "notes": ["The force constants are from frozen waves at 8 distinct wavevectors, on a superlattice that is at least 7 Å across.", "The LO–TO splitting is from Born charges and ε∞ found by perturbation theory in our DFT code with r²SCAN.", "The dispersion's lines are in the reciprocal axes of the conventional cell, and run from Γ up to the wave that doubles the primitive cell. A point with * is interpolated, which is least sure for the lowest branches, and can make a real mode imaginary. At ζ = 0 the longitudinal modes have their shift for that direction. On a superlattice under 10 Å across, a low mode with * can be off by half or more, as one was in our test of HfVGe. Here the interpolation may well make the lowest modes too soft.", "A negative frequency is an imaginary one.", "Wavevectors q are in the reciprocal axes of the conventional cell.", "The vibrations are calculated without spin–orbit coupling, which can shift them with such heavy atoms.", "The remaining notes are on the crystal's structure and ground state.", "Without spin–orbit coupling, a narrow gap in r²SCAN+rVV10 of a compound of Sb, Te, Hg or Tl can be too wide as well as too narrow.", "With spin–orbit coupling a gap in r²SCAN+rVV10 is usually too narrow, so it needn't be nearer the real one than the gap without."], "caution": "Some of these results are doubtful; see the notes after them.", "structure": {"cell": {"a": 11.314, "b": 3.868, "c": 11.591, "beta": 100.21}, "sites": [["Bi", "2e", 0.1803, 0.25, 0.0144], ["Sb", "2e", 0.3419, 0.25, 0.4112], ["Sb", "2e", 0.5783, 0.25, 0.1589], ["Sb", "2e", 0.9665, 0.25, 0.6916], ["S", "2e", 0.1245, 0.25, 0.4525], ["S", "2e", 0.2715, 0.25, 0.7945], ["S", "2e", 0.62, 0.25, 0.4437], ["S", "2e", 0.6159, 0.25, 0.9572], ["S", "2e", 0.7844, 0.25, 0.7751], ["S", "2e", 0.9591, 0.25, 0.1152]], "relaxed_in": "r²SCAN+rVV10", "starting_structure": "a calculated one from the Alexandria database"}, "values": {"has_imaginary_modes": null, "highest_frequency_cm-1": 352, "optical_frequencies_at_gamma_cm-1": [23, 30, 32, 37, 47, 49, 51, 52, 53, 54, 57, 60, 64, 65, 72, 81, 82, 94, 96, 101, 102, 121, 131, 144, 145, 149, 155, 168, 171, 177, 181, 185, 191, 192, 197, 198, 216, 217, 224, 226, 229, 230, 235, 235, 241, 254, 266, 271, 280, 288, 291, 297, 312, 322, 328, 346, 348], "frequencies_at_zone_boundary_cm-1": {"q = (0, 1/2, 0)": [17, 17, 47, 47, 53, 53, 58, 58, 64, 64, 70, 70, 76, 76, 88, 88, 103, 103, 113, 113, 120, 120, 125, 125, 132, 132, 140, 140, 159, 159, 163, 163, 170, 170, 180, 180, 205, 205, 211, 211, 227, 227, 234, 234, 244, 244, 248, 248, 250, 250, 254, 254, 261, 261, 282, 282, 320, 320, 342, 342], "q = (0, 0, 1/2)": [18, 18, 19, 30, 34, 34, 42, 42, 43, 48, 50, 52, 52, 56, 57, 61, 61, 78, 82, 91, 99, 101, 102, 120, 131, 140, 143, 145, 149, 156, 166, 173, 184, 185, 191, 191, 193, 197, 200, 219, 221, 223, 226, 228, 231, 234, 240, 248, 258, 265, 269, 281, 288, 294, 297, 311, 324, 335, 344, 350], "q = (1/2, 0, 0)": [18, 20, 20, 26, 28, 34, 43, 44, 45, 45, 50, 51, 54, 58, 61, 62, 67, 85, 88, 91, 97, 103, 113, 118, 129, 130, 130, 152, 154, 158, 169, 176, 183, 185, 186, 191, 193, 196, 207, 218, 224, 225, 226, 229, 229, 234, 239, 254, 266, 267, 269, 276, 291, 294, 299, 312, 323, 329, 346, 349], "q = (0, 1/2, 1/2)": [20, 20, 46, 46, 51, 51, 56, 56, 64, 64, 71, 71, 79, 79, 90, 90, 99, 99, 113, 113, 119, 119, 125, 125, 127, 127, 149, 149, 160, 160, 162, 162, 170, 170, 177, 177, 205, 205, 213, 213, 227, 227, 233, 233, 244, 244, 248, 248, 250, 250, 255, 255, 260, 260, 282, 282, 320, 320, 342, 342], "q = (1/2, 0, 1/2)": [21, 22, 27, 30, 31, 36, 39, 42, 43, 48, 50, 51, 53, 53, 62, 64, 67, 80, 86, 89, 95, 108, 112, 114, 119, 130, 133, 152, 155, 158, 162, 174, 183, 186, 187, 191, 194, 196, 214, 215, 216, 225, 227, 228, 230, 234, 239, 244, 260, 266, 274, 276, 285, 298, 299, 310, 326, 326, 347, 352], "q = (1/2, 1/2, 1/2)": [25, 25, 46, 46, 50, 50, 61, 61, 65, 65, 71, 71, 82, 82, 90, 90, 99, 99, 112, 112, 118, 118, 126, 126, 135, 135, 146, 146, 156, 156, 158, 158, 175, 175, 182, 182, 200, 200, 212, 212, 226, 226, 235, 235, 244, 244, 247, 247, 250, 250, 254, 254, 260, 260, 282, 282, 320, 320, 342, 342], "q = (1/2, 1/2, 0)": [25, 25, 47, 47, 52, 52, 54, 54, 64, 64, 72, 72, 78, 78, 88, 88, 102, 102, 110, 110, 121, 121, 124, 124, 129, 129, 152, 152, 158, 158, 158, 158, 173, 173, 182, 182, 201, 201, 213, 213, 222, 222, 236, 236, 243, 243, 248, 248, 251, 251, 255, 255, 260, 260, 282, 282, 320, 320, 342, 342]}, "dispersion_cm-1": {"(ζ, 0, 0)": {"ζ = 0": [0, 0, 0, 23, 32, 32, 37, 47, 49, 51, 52, 53, 54, 57, 62, 64, 72, 76, 82, 94, 96, 101, 102, 115, 131, 133, 145, 149, 155, 168, 169, 173, 181, 185, 189, 191, 192, 198, 212, 216, 217, 224, 226, 229, 230, 235, 241, 253, 263, 266, 271, 280, 291, 296, 297, 312, 322, 333, 345, 348], "ζ = 1/4*": [10, 17, 22, 25, 29, 33, 34, 43, 45, 50, 51, 54, 55, 58, 62, 63, 73, 77, 87, 92, 94, 103, 106, 117, 126, 134, 138, 151, 155, 164, 170, 175, 181, 186, 187, 192, 192, 197, 208, 217, 222, 224, 226, 229, 230, 234, 240, 254, 264, 267, 271, 278, 291, 295, 299, 312, 323, 331, 346, 348], "ζ = 1/2": [18, 20, 20, 26, 28, 34, 43, 44, 45, 45, 50, 51, 54, 58, 61, 62, 67, 85, 88, 91, 97, 103, 113, 118, 129, 130, 130, 152, 154, 158, 169, 176, 183, 185, 186, 191, 193, 196, 207, 218, 224, 225, 226, 229, 229, 234, 239, 254, 266, 267, 269, 276, 291, 294, 299, 312, 323, 329, 346, 349]}, "(0, ζ, 0)": {"ζ = 0": [0, 0, 0, 23, 29, 34, 37, 47, 51, 52, 53, 54, 54, 57, 59, 64, 65, 72, 81, 82, 94, 96, 101, 121, 131, 144, 145, 149, 155, 168, 171, 177, 181, 185, 188, 192, 197, 198, 204, 216, 218, 224, 229, 230, 235, 235, 241, 254, 266, 271, 280, 281, 288, 291, 297, 312, 322, 328, 345, 348], "ζ = 1/4*": [-17, 15, 20, 37, 39, 50, 55, 57, 65, 68, 70, 72, 75, 77, 78, 91, 93, 95, 100, 105, 111, 113, 113, 120, 123, 145, 153, 153, 157, 160, 161, 174, 176, 178, 181, 197, 204, 211, 212, 221, 221, 225, 230, 234, 235, 237, 246, 250, 255, 256, 263, 266, 274, 275, 284, 288, 319, 323, 341, 342], "ζ = 1/2": [17, 17, 47, 47, 53, 53, 58, 58, 64, 64, 70, 70, 76, 76, 88, 88, 103, 103, 113, 113, 120, 120, 125, 125, 132, 132, 140, 140, 159, 159, 163, 163, 170, 170, 180, 180, 205, 205, 211, 211, 227, 227, 234, 234, 244, 244, 248, 248, 250, 250, 254, 254, 261, 261, 282, 282, 320, 320, 342, 342]}, "(0, 0, ζ)": {"ζ = 0": [0, 0, 0, 23, 32, 32, 37, 47, 49, 51, 52, 53, 54, 57, 60, 64, 69, 72, 82, 94, 94, 101, 102, 116, 131, 137, 144, 145, 149, 155, 168, 174, 181, 185, 191, 192, 194, 198, 207, 216, 217, 224, 226, 229, 230, 235, 241, 242, 260, 266, 271, 280, 290, 291, 297, 316, 322, 336, 345, 348], "ζ = 1/4*": [11, 12, 20, 22, 31, 33, 39, 44, 48, 51, 52, 53, 55, 56, 59, 61, 63, 76, 82, 93, 97, 102, 102, 118, 131, 138, 143, 145, 149, 155, 167, 174, 183, 185, 191, 191, 194, 198, 203, 218, 219, 224, 226, 228, 231, 234, 240, 244, 260, 265, 270, 280, 289, 293, 297, 313, 323, 335, 345, 349], "ζ = 1/2": [18, 18, 19, 30, 34, 34, 42, 42, 43, 48, 50, 52, 52, 56, 57, 61, 61, 78, 82, 91, 99, 101, 102, 120, 131, 140, 143, 145, 149, 156, 166, 173, 184, 185, 191, 191, 193, 197, 200, 219, 221, 223, 226, 228, 231, 234, 240, 248, 258, 265, 269, 281, 288, 294, 297, 311, 324, 335, 344, 350]}}, "density_of_states": {"bin_width_cm-1": 20, "percent_of_modes": [2, 4, 8, 9, 7, 6, 5, 7, 6, 5, 6, 8, 9, 5, 4, 2, 2, 3], "percent_imaginary": 0.9}, "mean_frequency_cm-1": null, "zero_point_energy_meV_per_atom": null, "vibrational_entropy_J_per_K_mol_atoms": null, "isochoric_heat_capacity_J_per_K_mol_atoms": null}, "ground_state": {"method": "r²SCAN+rVV10", "program": "our DFT code", "energy_above_hull_meV_per_atom": 22, "magnetic_order": "none"}, "notes_on_the_results": {"notes": ["It isn't settled whether any mode is imaginary. Although no mode is imaginary at the wavevectors that were calculated, the interpolation makes 0.9% of the modes between them imaginary, down to 23i cm⁻¹. Calculated directly at q = (0, 1/4, 1/2), where it gave 20i, the lowest mode is 23 cm⁻¹.", "The optical frequencies at Γ are without the shift of the longitudinal modes, which takes none above the highest.", "The zone's boundary is listed only where a wave doubles the cell. The softest mode there has 84% of its kinetic energy on Bi and 14% on Sb. Bi moves furthest.", "The sums over the modes don't count as values, since they need every mode to be real, which is in doubt. With every imaginary mode, which is 0.9% of all, taken as a real one of the same size, the sums over the zone give a mean frequency of 164 cm⁻¹, a zero-point energy of 30.5 meV per atom, and at 298 K an entropy of 37.2 and a heat capacity of 23.4 J/(K·mol of atoms)."]}, "run_times": {"this_property": ["Our DFT code, r²SCAN+rVV10 single point, 178 runs: from 15 s (20 atoms, 120 k-points) to 5.5 min (80 atoms, 30 k-points) on 16 vCPUs (AMD EPYC), summing to 5.8 h.", "Our DFT code, r²SCAN DFPT permittivity and Born charges with their ground state (20 atoms, 48 k-points, further k-points of its own for the field's response): 96 s on 16 vCPUs (Intel Xeon 6975P-C).", "phonopy, phonon spectrum and thermal properties from given force constants (20 atoms): 9 s on 4 vCPUs (Intel Xeon).", "phonopy, phonon density of states from given force constants (20 atoms): 2 s on 4 vCPUs (Intel Xeon).", "phonopy, phonon dispersion from given force constants (20 atoms): 1 s on 4 vCPUs (Intel Xeon).", "Together these used 93 vCPU-hours."]}}